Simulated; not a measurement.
{"formula": "NiF2", "space_group": "P4_2/mnm", "property": "the elastic constants, and the bulk, shear and Young's moduli", "method": {"name": "small strains, starting from the crystal as relaxed in r²SCAN", "program": "our DFT code", "run_in": "r²SCAN", "as_run": ["Our DFT code strained the relaxed crystal, in r²SCAN."], "in_general": "The cell is strained slightly along each independent direction, its atoms are relaxed, and the elastic constants are read from the stresses, in the ground state's own method and magnetic order. The moduli are Hill's means for a dense polycrystal at 0 K. They say how a perfect crystal gives at first, and nothing of when it yields or breaks. Our DFT code, VASP or ABINIT gives the forces and stresses, and our own scripts fit the constants to them. Outside our DFT code they also relax the atoms, and they correct VASP's stress for its cutoff."}, "notes": ["Our DFT code strained the relaxed crystal, in r²SCAN."], "caution": "Some of these results are doubtful; see the notes after them.", "values": {"bulk_modulus_in_GPa": 127, "shear_modulus_in_GPa": 43, "Young's_modulus_in_GPa": 116}, "structure": {"cell": {"a": 4.649, "c": 3.061}, "sites": [["Ni", "2a", 0, 0, 0], ["F", "4f", 0.3029, 0.3029, 0]], "relaxed_in": "r²SCAN", "starting_structure": "a measured one from the Crystallography Open Database"}, "notes_on_the_results": {"notes": ["Elastic constants in GPa (atoms relaxed under strains of about 1%, x along a and y in the plane of a and b): C₁₁ = 148, C₁₂ = 120, C₁₃ = 98.6, C₃₃ = 223, C₄₄ = 44.4, C₆₆ = 104.", "A polycrystal, by Hill's mean: bulk modulus 127 GPa, shear modulus 42.9 GPa, Young's modulus 116 GPa, Poisson's ratio 0.35. The crystal is so anisotropic that the mean is only a rough guide, since Reuss's and Voigt's bounds put the shear modulus between 34.0 and 51.9 GPa."]}, "run_times": {"this_calculation": ["Our DFT code, r²SCAN relaxation in a fixed cell for the elastic constants, 2 runs (6 atoms, 300 k-points, spin-polarised): 37 s (4 steps) and 77 s (5 steps) on 16 vCPUs (Intel Xeon).", "Our DFT code, r²SCAN relaxation in a fixed cell for the elastic constants, 3 runs (6 atoms, 300 k-points, spin-polarised): from 16 s (1 step) to 38 s (4 steps) on 4 vCPUs (Intel Xeon), summing to 87 s.", "Together these used 36 vCPU-minutes."]}}